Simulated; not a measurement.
{"formula": "MgS2", "space_group": "Pa-3", "property": "lattice thermal conductivity", "of": {"temperature_K": 300}, "method": {"name": "the phonons' Boltzmann equation with three-phonon, four-phonon and isotope scattering, and wave-like tunnelling between branches, on forces from r²SCAN", "program": "The DFT code, phono3py 4.13 and FourPhonon 1.3, with our own scripts for the force constants", "known_error": "In our test of r²SCAN near 300 K on 44 crystals that are bonded in three dimensions, it lay typically 13% above single crystals' measured values and 50% above polycrystals', and one in ten was off by a factor of 2."}, "notes": ["The conductivity is a mean over directions, for the perfect lattice as it is at 0 K, whether or not that survives to this temperature.", "The force constants were fitted to the forces in 62 randomly displaced supercells, with Born charges found by perturbation theory with r²SCAN.", "The strongest bonds set the cubic forces' share, which says little of a loosely held atom.", "The carriers' medians are weighted by the heat that each mode carries, and that of the free path needn't be the product of the other two. These medians follow whichever modes still carry the heat, so more scattering can raise them.", "Branches are counted from the lowest at each wavevector.", "The phonons' mesh has 729 wavevectors, and a listed mode's share of the heat is that of all its equivalent wavevectors together. The modes nearest Γ also stand for the longer waves that the mesh misses, so their shares, and those of the lowest frequencies, depend on the mesh.", "Tunnelling between branches is in the conductivity, and is left out of the shares of the heat and of the medians.", "Wavevectors q are in the reciprocal axes of the conventional cell.", "The remaining notes are on the crystal's structure and ground state.", "The gap in r²SCAN is typically 20 to 30% too narrow, by our tests."], "structure": {"cell": {"a": 6.108}, "sites": [["Mg", "4a", 0, 0, 0], ["S", "8c", 0.4011, 0.4011, 0.4011]], "relaxed_in": "r²SCAN", "starting_structure": "a calculated one from the Alexandria database"}, "values": {"conductivity_W_per_m_K": 11, "isotopically_pure_conductivity_W_per_m_K": 12, "conductivity_in_100_nm_grains_W_per_m_K": 7.8, "frequency_below_which_heat_is_carried_in_100_nm_grains_cm-1": {"50%": 119, "90%": 224}, "percent_of_heat_by_the_lowest_three_branches_in_100_nm_grains": 51, "lattice_thermal_diffusivity_mm2_per_s": 6.0, "isochoric_heat_capacity_MJ_per_m3_K": 1.91, "heat_carriers": {"median_free_path_nm": 34, "median_speed_km_per_s": 3.3, "median_lifetime_ps": 9.8, "percent_of_heat_capacity_that_carries_half_the_heat": 2.5}, "frequency_below_which_heat_is_carried_cm-1": {"50%": 97, "90%": 212}, "percent_of_heat_by_frequency_cm-1": {"0 to 25": 5, "25 to 50": 10, "50 to 75": 21, "75 to 100": 16, "100 to 125": 13, "125 to 150": 10, "150 to 175": 6, "175 to 200": 5, "200 to 225": 7, "225 to 250": 4, "over 250": 2}, "percent_of_heat_by_branch": {"1": 28, "2": 15, "3": 21, "4": 4, "5": 3, "6": 2, "7 to 36": 27}, "modes_that_carry_the_most_heat": [{"branch": 3, "at": "q = (1/9, 1/9, 0)", "equivalent_wavevectors": 12, "frequency_cm-1": 58, "speed_km_per_s": 6.6, "lifetime_ps": 24, "percent_of_heat": 4.4}, {"branch": 1, "at": "q = (1/9, 1/9, 0)", "equivalent_wavevectors": 12, "frequency_cm-1": 34, "speed_km_per_s": 3.9, "lifetime_ps": 54, "percent_of_heat": 3.5}, {"branch": 1, "at": "q = (1/9, 0, 0)", "equivalent_wavevectors": 6, "frequency_cm-1": 24, "speed_km_per_s": 3.9, "lifetime_ps": 76, "percent_of_heat": 2.9}, {"branch": 3, "at": "q = (1/9, 1/9, 1/9)", "equivalent_wavevectors": 8, "frequency_cm-1": 71, "speed_km_per_s": 6.5, "lifetime_ps": 26, "percent_of_heat": 2.7}, {"branch": 2, "at": "q = (1/9, 0, 0)", "equivalent_wavevectors": 6, "frequency_cm-1": 24, "speed_km_per_s": 3.9, "lifetime_ps": 69, "percent_of_heat": 2.6}, {"branch": 3, "at": "q = (1/9, 0, 0)", "equivalent_wavevectors": 6, "frequency_cm-1": 42, "speed_km_per_s": 6.9, "lifetime_ps": 22, "percent_of_heat": 2.5}, {"branch": 3, "at": "q = (2/9, 1/9, 1/9)", "equivalent_wavevectors": 24, "frequency_cm-1": 98, "speed_km_per_s": 6.0, "lifetime_ps": 11, "percent_of_heat": 2.5}, {"branch": 3, "at": "q = (2/9, 2/9, 1/9)", "equivalent_wavevectors": 24, "frequency_cm-1": 117, "speed_km_per_s": 5.3, "lifetime_ps": 11, "percent_of_heat": 1.8}], "heat_capacity_weighted_anharmonic_linewidth_percent_of_frequency": 1.0, "cubic_forces_at_classical_thermal_displacements_percent_of_harmonic": 18, "four_phonon_percent_of_heat_carrying_phonons_scattering": 8, "tunnelling_percent_of_conductivity": 3}, "ground_state": {"method": "r²SCAN", "program": "dft", "energy_above_hull_meV_per_atom": 5, "magnetic_order": "none"}, "notes_on_the_results": {"notes": ["The conductivity would be 9% higher without four-phonon scattering, and 1% higher in the relaxation-time approximation.", "Our own correction for the longest sound waves, which phono3py's mesh samples poorly, gives 8% of the conductivity.", "The grains' walls are taken to scatter every phonon. The conductivity in grains includes 0.32 W/(m K) of tunnelling, which was calculated again with the walls' scattering added to the modes' widths.", "By the fitted force constants, the lowest optical mode at Γ is 126 cm⁻¹, with 62% of its kinetic energy on S and 38% on Mg; and the lowest mode of the waves that double the cell, at X, is 94 cm⁻¹, moving the atoms mostly across the wavevector, with 70% of its kinetic energy on S and 30% on Mg. A mode can be low because its atoms are heavy, so these shares needn't show which atom is held most loosely.", "A separate calculation of its harmonic spectrum, by frozen waves, found no imaginary mode at its own wavevectors."]}, "run_times": {"this_property": ["Drawing of randomly displaced supercells: 1 s on 4 vCPUs (AMD EPYC).", "r²SCAN single point, 54 runs: from 5 s (48 atoms, 2×2×2 k-mesh) to 19 s (60 atoms, 18 k-points) on 16 vCPUs (AMD EPYC), summing to 8.5 min.", "r²SCAN single point, 12 runs: from 12 s (36 atoms, 2×2×2 k-mesh) to 18 s (48 atoms, 6 k-points) on 4 vCPUs (AMD EPYC), summing to 2.9 min.", "r²SCAN DFPT permittivity and Born charges with their ground state (12 atoms, 5×5×5 k-mesh, further k-points of its own for the field's response): 11 s on 16 vCPUs (AMD EPYC).", "phono3py and FourPhonon, phonon Boltzmann transport with three-phonon scattering and randomly sampled four-phonon processes, after a fit of force constants to given forces (12 atoms, 729 three-phonon q-points): 92 s on 16 vCPUs (AMD EPYC).", "Together these used 2.9 vCPU-hours."]}}